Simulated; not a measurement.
{"formula": "Zn3InGaO6", "space_group": "R3m", "property": "point defect", "of": {"defect": "In on Zn's site", "site": ["Zn", "3a", 0, 0, 0.5197]}, "method": {"name": "r²SCAN supercell at one k-point, searched from several starting structures in PBEsol, relaxed in VASP, given its energies by single points in our DFT code, corrected for its size, and set against HSE06's band edges", "program": "VASP 6.6.1 for the supercells' structures, with our DFT code for their energies, our DFT code for the band edges and the permittivity, and pydefect 0.10.1 for the correction", "known_error": "This sort of defect wasn't checked systematically, but donors' levels deeper than 0.1 eV were 0.4 eV from measured ones on average, and anion vacancies' 0.6 eV; formation energies were 0.5 eV off for Schottky and Frenkel pairs, nearly all in halides, and a like calculation of neutral oxygen vacancies was 0.8 eV off. All those tests but the oxygen vacancies' had VASP's energies for the supercells, and not our DFT code's. The cells weren't relaxed again in our DFT code, which would usually change the energies only slightly."}, "notes": ["Charges from +1 to −1 were calculated, in a supercell of 99 atoms whose images lie 9.9 Å apart. There, at one mean-value k-point, away from Γ, VASP relaxed twelve defect structures with PBEsol, and then, with r²SCAN, the best at each charge that the defect held. A relaxation stops, often at its first step in the second functional, once it is predicted to gain under 4 meV more in the first or 8 meV in the second, and that gain is counted. One that runs out of steps may have up to 50 meV left. The size correction (after Kumagai and Oba) uses a static permittivity of 9.6 to 11.5 by axis. Of three sites it is on the one that is lowest at a charge of +1, by 0.03 and 0.10 eV in PBEsol. Its other charges were started only there, and on another site its levels may differ.", "The remaining notes are on the crystal's structure and ground state.", "The gap of an oxide of Zn, Cd, In or tetravalent Sn in r²SCAN is often half the real one."], "caution": "Some of these results are doubtful; see the notes after them.", "values": {"host_band_gap_eV": 2.8, "stable_charges": [1, 0], "further_charges_may_be_stable": true, "transition_levels": [{"charges": "+1/0", "above_valence_band_eV": 2.77, "below_conduction_band_eV": 0.03, "kind": "shallow donor"}], "formation_energy_with_fermi_level_at_valence_band_top_eV": {"+1": -2.46, "0": 0.31}, "formation_energy_with_fermi_level_in_mid_gap_eV": -1.06, "growth_for_these_energies": {"favours_the_defect": "most", "chemical_potentials_from_elements_at_0_K_eV": {"In": 0.0, "Zn": -0.19}, "in_equilibrium_with": ["the phases into which the crystal would decompose, in its place", "elemental In", "solid In₂O₃ from the Materials Project", "solid ZnO from the Materials Project"]}, "opposite_growth": {"chemical_potentials_from_elements_at_0_K_eV": {"In": -2.98, "Zn": -2.17}, "in_equilibrium_with": ["the phases into which the crystal would decompose, in its place", "O₂ gas at 1000 K and 1 bar", "solid In₂O₃ from the Materials Project", "solid ZnO from the Materials Project"], "adds_to_formation_energy_eV": 0.99}}, "structure": {"cell": {"a": 3.288, "c": 41.393}, "sites": [["Zn", "3a", 0, 0, 0], ["Zn", "3a", 0, 0, 0.1243], ["Zn", "3a", 0, 0, 0.5197], ["In", "3a", 0, 0, 0.2599], ["Ga", "3a", 0, 0, 0.3955], ["O", "3a", 0, 0, 0.0624], ["O", "3a", 0, 0, 0.1719], ["O", "3a", 0, 0, 0.3481], ["O", "3a", 0, 0, 0.4431], ["O", "3a", 0, 0, 0.5671], ["O", "3a", 0, 0, 0.9528]], "relaxed_in": "r²SCAN", "starting_structure": "a calculated one from the Materials Project"}, "ground_state": {"method": "r²SCAN", "program": "our DFT code", "energy_above_hull_meV_per_atom": 14, "magnetic_order": "none"}, "notes_on_the_results": {"notes": ["Aligned by the mean electrostatic potential, HSE06's valence-band top lies 0.92 eV below r²SCAN's, and its conduction-band bottom 0.32 eV above r²SCAN's, whose gap is 1.55 eV with the supercell's settings. Unless it is said below, a deep level stays put while those edges move, so its depth changes by that edge's shift.", "The formation energies and levels are from single points in our DFT code with r²SCAN, at the same k-point, on the structures that VASP relaxed: the perfect cell's and the defect's at charges of +1, 0 and −1. The elements' energies are our DFT code's too, as the chemical potentials are. The structures, the spins, the orbitals that decide which states count and the band masses are VASP's. So are r²SCAN's own gap and band edges above.", "The level (+1/0) is shallow: no deeper state of its electron was found by a search that began in PBEsol, and a hydrogen-like model with a calculated band mass of 0.23 free-electron masses binds it by roughly 0.03 eV.", "At a charge of +1, it has 4 O at 2.06 Å, where Zn had 4 O at 1.96 to 1.99 Å.", "These energies put the crystal 14 meV per atom above its competing phases of other formulas, which is within the functional's error, so it is taken as level with them, which narrows the chemical potentials' range or fixes them.", "At a charge of −1 the extra electrons spread widely from each of the search's usual starting structures that settled in PBEsol, whose conduction band lies too low. So four distorted starting structures were relaxed again at a k-point where that band lies 0.60 eV higher. None gave a settled structure with those electrons localised in the gap. A DX centre isn't ruled out.", "With the Fermi level at the valence-band top, the formation energy is 5.18 eV at a charge of −1. By these runs that charge is never stable, and in a larger cell the defect may not keep it.", "O₂ is taken as no richer than at 1000 K and 1 bar, and all else is at 0 K. With the Fermi level less than 2.46 eV above the valence-band top its energy is below zero, so it would form until it had pushed the Fermi level back.", "Only the nearest neighbours are listed, so longer bonds may be left out. HSE06 often makes so wide a gap too narrow, by a few tenths of an eV or, in the widest, by over 2 eV, so levels may lie further from one edge or both than is given, and one just inside the true gap may be missed. The edges' error also passes into the formation energies of charged states, and of those with a shallow or localised carrier."]}, "run_times": {"this_property": ["Our DFT code, r²SCAN single point, 5 runs: from 7 s (11 atoms, 100 k-points) to 98 s (99 atoms, 1 k-point, spin-polarised) on 4 vCPUs (Intel Xeon), summing to 3.8 min.", "Our DFT code, HSE06 single point with band energies (11 atoms, 100 k-points, bands at 1 k-point): 48 s on 16 vCPUs (AMD EPYC).", "Our DFT code, r²SCAN single point with band energies (11 atoms, 169 k-points, bands at 4 k-points): 10 s on 4 vCPUs (AMD EPYC).", "Our DFT code, r²SCAN DFPT Γ-point phonons, permittivity and Born charges with their ground state (11 atoms, 128 k-points, further k-points of its own for the field's response): 62 s on 16 vCPUs (AMD EPYC).", "pydefect, finite-size charge corrections, 13 runs: 2 to 3 s each on 4 vCPUs, summing to 27 s.", "Its runs, timed or not, include those on the perfect crystal, and any on an element, but not those behind its hull of competing phases."]}}